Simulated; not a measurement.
{"formula": "AlVTe2O8", "space_group": "P2_1/c", "property": "formation and cohesive energy", "units": {"formation energy": "eV per atom", "cohesive energy": "eV per atom"}, "notes": ["The measured volume is a single paper's, mostly at room temperature, and other papers' can differ from it by 1 or 2%.", "These energies are for 0 K, without zero-point motion, and without spin–orbit coupling unless their method names it.", "The starting structure is a measured one from the Crystallography Open Database, with 48 atoms in the primitive cell.", "The ground states with a U are in PBE+U (U = 2.4 eV on V).", "A method without structure_from relaxed the crystal itself. Its time sums all of its runs on this crystal, with any search of magnetic orders. A method with structure_from starts from that ground state, whose runs its time leaves out, and so does one with relaxed_again_from, which then relaxes the crystal by its own method. Runs on elements and free atoms, which many crystals share, are mostly left out too. Machines differ, so like runs' times can differ severalfold. K-points are counted before symmetry."], "calculated": {"the local density approximation": [{"method": "LDA", "program": "our DFT code", "notes": ["Its PAW files were made for PBE, and in tests two programs' LDA formation energies typically differed by 0.01 eV per atom, and by 0.02 in oxides."], "values": {"formation energy": -2.121}, "volume_above_measured_percent": -8.1, "vCPU_hours": 0.55, "longest_run": "Our DFT code, LDA relaxation (48 atoms, 72 k-points, 2 steps): 21 s on 16 vCPUs (AMD EPYC)"}], "GGAs": [{"method": "BLYP", "program": "our DFT code", "values": {"formation energy": -1.874}, "volume_above_measured_percent": 15.0, "vCPU_hours": 0.65, "longest_run": "Our DFT code, BLYP relaxation (48 atoms, 16 k-points, 12 steps): 39 s on 16 vCPUs (AMD EPYC)"}, {"method": "PBE", "program": "VASP 6.6.1", "values": {"formation energy": -1.811}, "volume_above_measured_percent": 7.2}, {"method": "PBE", "program": "our DFT code", "values": {"formation energy": -1.801}, "volume_above_measured_percent": 7.3, "vCPU_hours": 0.51, "longest_run": "Our DFT code, PBE relaxation (48 atoms, 16 k-points, 12 steps): 25 s on 16 vCPUs (AMD EPYC)"}, {"method": "PBEsol", "program": "our DFT code", "values": {"formation energy": -1.871}, "volume_above_measured_percent": -2.4, "vCPU_hours": 0.76, "longest_run": "Our DFT code, PBEsol single point with band energies (48 atoms, 18 k-points, bands at 53 k-points): 41 s on 16 vCPUs (Intel Xeon)"}, {"method": "PBEsol", "program": "VASP 6.6.1", "values": {"formation energy": -1.884}, "volume_above_measured_percent": -2.6}, {"method": "revPBE", "program": "our DFT code", "caution": "Some of these results are doubtful; see the notes after them.", "values": {"formation energy": -1.672}, "volume_above_measured_percent": 27.7, "vCPU_hours": 0.68, "longest_run": "Our DFT code, revPBE relaxation (48 atoms, 16 k-points, 15 steps): 61 s on 16 vCPUs (AMD EPYC)", "notes_on_the_results": {"notes": ["Its relaxation moved far from the starting structure, so its bonding may differ from the real crystal's.", "Its layers, chains or molecules are all but unbound in this functional, so its volume probably depends on where the relaxation stopped."]}}, {"method": "RPBE", "program": "our DFT code", "caution": "Some of these results are doubtful; see the notes after them.", "values": {"formation energy": -1.666}, "volume_above_measured_percent": 26.9, "vCPU_hours": 0.95, "longest_run": "Our DFT code, RPBE relaxation (48 atoms, 16 k-points, 14 steps): 93 s on 16 vCPUs (Intel Xeon)", "notes_on_the_results": {"notes": ["Its relaxation moved far from the starting structure, so its bonding may differ from the real crystal's.", "Its layers, chains or molecules are all but unbound in this functional, so its volume probably depends on where the relaxation stopped."]}}], "GGAs with dispersion forces": [{"method": "BEEF-vdW", "program": "VASP 6.6.1", "values": {"formation energy": -1.832}, "volume_above_measured_percent": 9.2}, {"method": "optB86b-vdW", "program": "VASP 6.6.1", "values": {"formation energy": -1.964}, "volume_above_measured_percent": -1.8}, {"method": "optB88-vdW", "program": "VASP 6.6.1", "values": {"formation energy": -2.028}, "volume_above_measured_percent": -0.3}, {"method": "PBE+D3", "program": "our DFT code", "values": {"formation energy": -1.837}, "volume_above_measured_percent": -0.9, "vCPU_hours": 0.6, "longest_run": "Our DFT code, PBE+D3 relaxation (48 atoms, 16 k-points, 11 steps): 35 s on 16 vCPUs (AMD EPYC)"}, {"method": "rev-vdW-DF2", "program": "VASP 6.6.1", "values": {"formation energy": -1.953}, "volume_above_measured_percent": -1.3}, {"method": "revPBE+D3", "program": "our DFT code", "values": {"formation energy": -1.736}, "volume_above_measured_percent": -1.5, "vCPU_hours": 0.74, "longest_run": "Our DFT code, revPBE+D3 single point with band energies (48 atoms, 18 k-points, bands at 38 k-points): 71 s on 16 vCPUs (Intel Xeon)"}, {"method": "rVV10", "program": "VASP 6.6.1", "values": {"formation energy": -1.977}, "volume_above_measured_percent": 1.0}, {"method": "vdW-DF-cx", "program": "VASP 6.6.1", "values": {"formation energy": -1.91}, "volume_above_measured_percent": -3.1}, {"method": "vdW-DF2", "program": "VASP 6.6.1", "values": {"formation energy": -2.051}, "volume_above_measured_percent": 8.4}, {"method": "vdW-DF3-opt2", "program": "VASP 6.6.1", "values": {"formation energy": -1.987}, "volume_above_measured_percent": -2.4}], "meta-GGAs": [{"method": "LAK", "program": "VASP 6.6.1", "values": {"formation energy": -2.022}, "volume_above_measured_percent": 2.8, "notes_on_the_results": {"notes": ["Its formation energy is from fcc Al (space group Fm-3m), bcc V (space group Im-3m, antiferromagnetic in LAK, unlike the real metal), trigonal Te (space group P3_121) and O₂ molecules."]}}, {"method": "MS2", "program": "VASP 6.6.1", "values": {"formation energy": -1.899}, "volume_above_measured_percent": -0.4}, {"method": "revTPSS", "program": "VASP 6.6.1", "notes": ["In our tests this functional took one or more elements, which it isn't run on, to energies that seem too low by over 0.1 eV per atom. A compound could do the same."], "values": {"formation energy": -1.825}, "volume_above_measured_percent": -0.3}, {"method": "r²SCAN", "program": "our DFT code", "values": {"formation energy": -1.967, "cohesive energy": 4.93}, "volume_above_measured_percent": 0.4, "vCPU_hours": 0.85, "longest_run": "Our DFT code, r²SCAN single point with band energies (48 atoms, 16 k-points, bands at 46 k-points): 46 s on 16 vCPUs (AMD EPYC)"}, {"method": "r²SCAN", "program": "VASP 6.6.1", "values": {"formation energy": -1.987, "cohesive energy": 4.92}, "volume_above_measured_percent": 0.2}, {"method": "r²SCAN+D3", "program": "our DFT code", "values": {"formation energy": -1.989}, "volume_above_measured_percent": -2.3, "vCPU_hours": 0.8, "longest_run": "Our DFT code, r²SCAN+D3 single point with band energies (48 atoms, 18 k-points, bands at 53 k-points): 44 s on 16 vCPUs (AMD EPYC)"}, {"method": "r²SCAN+D4", "program": "our DFT code", "values": {"formation energy": -2.011}, "volume_above_measured_percent": -2.1, "vCPU_hours": 1.1, "longest_run": "Our DFT code, r²SCAN+D4 relaxation (48 atoms, 70 k-points, 2 steps): 77 s on 16 vCPUs (Intel Xeon)"}, {"method": "r²SCAN+rVV10", "program": "our DFT code", "values": {"formation energy": -2.02, "cohesive energy": 5.06}, "volume_above_measured_percent": -2.9, "vCPU_hours": 0.8, "longest_run": "Our DFT code, r²SCAN+rVV10 relaxation (48 atoms, 16 k-points, 10 steps): 44 s on 16 vCPUs (AMD EPYC)"}, {"method": "SCAN", "program": "VASP 6.6.1", "values": {"formation energy": -2.007}, "volume_above_measured_percent": -1.3, "notes_on_the_results": {"notes": ["Its formation energy is from fcc Al (space group Fm-3m), bcc V (space group Im-3m, ferromagnetic in SCAN, unlike the real metal), trigonal Te (space group P3_121) and O₂ molecules."]}}, {"method": "r²SCAN+rVV10, corrected for spin–orbit coupling", "program": "our DFT code", "structure_from": "r²SCAN+rVV10", "spin_orbit_shift_from": {"formation energy": "r²SCAN+rVV10+SOC in our DFT code"}, "values": {"formation energy": -2.01}, "vCPU_hours": 0.17, "longest_run": "Our DFT code, r²SCAN+rVV10+SOC single point with band energies (48 atoms, 12 k-points, bands at 17 k-points): 39 s on 16 vCPUs (Intel Xeon)"}, {"method": "r²SCAN, corrected for spin–orbit coupling", "program": "our DFT code", "structure_from": "r²SCAN", "spin_orbit_shift_from": {"formation energy": "r²SCAN+SOC in our DFT code"}, "values": {"formation energy": -1.958}, "vCPU_hours": 0.14, "longest_run": "Our DFT code, r²SCAN+SOC single point with band energies (48 atoms, 12 k-points, bands at 16 k-points): 32 s on 16 vCPUs (Intel Xeon)"}], "functionals with a Hubbard U": [{"method": "PBE+U", "program": "our DFT code", "is_fitted_to_such_measurements": true, "notes": ["The reference energies of O₂, F₂, Cl₂ and each metal with a U, and most values of U, were fitted to measured formation enthalpies, which may have included this crystal's."], "values": {"formation energy": -2.049}, "volume_above_measured_percent": 7.3, "vCPU_hours": 0.83, "longest_run": "Our DFT code, PBE+U single point (48 atoms, 16 k-points, spin-polarised): 40 s on 16 vCPUs (Intel Xeon)"}], "hybrid functionals": [{"method": "B3LYP", "program": "our DFT code", "values": {}, "volume_above_measured_percent": 9.4, "vCPU_hours": 2.9, "longest_run": "Our DFT code, B3LYP relaxation (48 atoms, 6 k-points, 10 steps): 5.6 min on 16 vCPUs (Intel Xeon)"}, {"method": "HSE06", "program": "our DFT code", "values": {"formation energy": -1.835}, "volume_above_measured_percent": 4.1, "vCPU_hours": 3.4, "longest_run": "Our DFT code, HSE06 single point with band energies (48 atoms, 6 k-points, bands at 3 k-points): 2.3 min on 16 vCPUs (Intel Xeon)", "notes_on_the_results": {"notes": ["Its formation energy is from fcc Al (space group Fm-3m), bcc V (space group Im-3m, ferromagnetic in the lowest state that our search found in HSE06, unlike the real metal; the moments lower it by about 35 meV per atom), trigonal Te (space group P3_121) and O₂ molecules."]}}, {"method": "HSE06+D3", "program": "our DFT code", "values": {"formation energy": -1.851}, "volume_above_measured_percent": -4.0, "vCPU_hours": 1.7, "longest_run": "Our DFT code, HSE06+D3 relaxation (48 atoms, 8 k-points, 9 steps): 2.3 min on 16 vCPUs (AMD EPYC)", "notes_on_the_results": {"notes": ["Its formation energy is from fcc Al (space group Fm-3m), bcc V (space group Im-3m, ferromagnetic in the lowest state that our search found in HSE06+D3, unlike the real metal; the moments lower it by about 35 meV per atom), trigonal Te (space group P3_121) and O₂ molecules."]}}, {"method": "HSEsol", "program": "our DFT code", "values": {"formation energy": -1.905}, "volume_above_measured_percent": -2.8, "vCPU_hours": 6.0, "longest_run": "Our DFT code, HSEsol relaxation (48 atoms, 6 k-points, 10 steps): 15 min on 16 vCPUs (AMD EPYC)", "notes_on_the_results": {"notes": ["Its formation energy is from fcc Al (space group Fm-3m), bcc V (space group Im-3m, ferromagnetic in the lowest state that our search found in HSEsol, unlike the real metal), trigonal Te (space group P3_121) and O₂ molecules."]}}, {"method": "PBE0", "program": "our DFT code", "values": {}, "volume_above_measured_percent": 3.7, "vCPU_hours": 2.7, "longest_run": "Our DFT code, PBE0 relaxation (48 atoms, 6 k-points, 9 steps): 5.4 min on 16 vCPUs (Intel Xeon)"}, {"method": "r²SCAN0", "program": "our DFT code", "values": {}, "volume_above_measured_percent": -0.7, "vCPU_hours": 1.9, "longest_run": "Our DFT code, r²SCAN0 relaxation (48 atoms, 6 k-points, 8 steps): 1.9 min on 16 vCPUs (AMD EPYC)"}, {"method": "r²SCANh", "program": "our DFT code", "values": {}, "volume_above_measured_percent": 0.0, "vCPU_hours": 1.5, "longest_run": "Our DFT code, r²SCANh relaxation (48 atoms, 6 k-points, 7 steps): 88 s on 16 vCPUs (AMD EPYC)"}, {"method": "HSE06, corrected for spin–orbit coupling", "program": "our DFT code", "structure_from": "HSE06", "spin_orbit_shift_from": {"formation energy": "r²SCAN+SOC in our DFT code"}, "values": {"formation energy": -1.825}, "vCPU_hours": 1.7, "longest_run": "Our DFT code, HSE06+SOC single point with band energies (48 atoms, 6 k-points, bands at 3 k-points): 3.0 min on 32 vCPUs (AMD EPYC)", "notes_on_the_results": {"notes": ["Its formation energy is from fcc Al (space group Fm-3m), bcc V (space group Im-3m, ferromagnetic in the lowest state that our search found in HSE06, unlike the real metal; the moments lower it by about 35 meV per atom), trigonal Te (space group P3_121) and O₂ molecules."]}}]}, "without_a_value": [{"methods": ["AM05 in VASP"], "why": "It ran, and gave no value of this that we count. Its report says: Elemental O couldn't be calculated in AM05, so there is no formation energy."}, {"methods": ["r²SCAN in ABINIT"]}, {"methods": ["r²SCAN-L in VASP"], "why": "Our set-up doesn't run it."}, {"methods": ["OFR2 in VASP"], "why": "Our set-up doesn't run it."}]}